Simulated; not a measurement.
{"formula": "MgIn6Sn", "space_group": "P4/mmm", "property": "orbital make-up of the electronic states", "method": {"name": "r²SCAN, with Löwdin's projections of the states", "program": "our DFT code", "known_error": "In our tests on 61 crystals, our DFT code and VASP agreed within 0.05 eV on a centre and 1 point on a share nine times in ten, but another choice of orbitals often changes a share by 10 to 60% of itself, and typically moves a centre by 0.1 eV, or by 0.3 for an early metal's d and 0.7 for a metal's p."}, "notes": ["Our DFT code projects the states on free atoms' orbitals, made orthogonal by Löwdin's method, and our own script averages over energy, so counts and shares are approximate.", "A shell's centre is the mean energy of the middle 80% of its filled states, over all its element's atoms, and its marks are the means around their 10% and 90% points. Its count includes its share of the bonds, so a formally empty shell has one too.", "Energies are from the Fermi level, and states are counted down to −17 eV. A shell may have gaps between its marks, so its centre is a mean and needn't be a level. Weight in a distant band can pull a mark far out, and the centre too.", "Densities of states are of both spins, and are converged to about 5%, except beside narrow peaks and in dips. Those at the Fermi level are averaged over about 0.1 eV, so beside a steep edge they take in its tail.", "The rest of the states lies in shells that aren't named, such as most elements' outer s, or in no orbital, as between the atoms. Most metals' empty p shells aren't projected on, so their neighbours' counts and shares take in part of that weight.", "These states are calculated without spin–orbit coupling, which would split In 5p and Sn 5p.", "The remaining notes are on the crystal's structure and ground state.", "r²SCAN puts grey tin, the reference for Sn, about 0.1 eV per atom too far below white tin, the metal (against the real difference in Mehl et al., arXiv:2010.07168). So a metal's formation energy can be about 0.1 eV too high for each Sn atom, as our fit to measured intermetallics also finds, with a wide scatter. That changes its energy above the hull only where elemental Sn is a competing phase."], "structure": {"cell": {"a": 4.608, "c": 9.59}, "sites": [["Mg", "1a", 0, 0, 0], ["In", "1c", 0.5, 0.5, 0], ["In", "1d", 0.5, 0.5, 0.5], ["In", "4i", 0, 0.5, 0.2418], ["Sn", "1b", 0, 0, 0.5]], "relaxed_in": "r²SCAN", "starting_structure": "a calculated one from the Alexandria database"}, "values": {"filled_shells": {"In 5s": {"electrons_per_atom": 1.3, "centre_eV": -4.69, "lower_mark_eV": -8.5, "upper_mark_eV": -1.0}, "In 5p": {"electrons_per_atom": 1.9, "centre_eV": -3.58, "lower_mark_eV": -8.0, "upper_mark_eV": -0.6}, "Sn 5s": {"electrons_per_atom": 1.6, "centre_eV": -6.37, "lower_mark_eV": -9.5, "upper_mark_eV": -1.7}, "Sn 5p": {"electrons_per_atom": 2.2, "centre_eV": -3.2, "lower_mark_eV": -7.3, "upper_mark_eV": -0.5}}, "states_at_the_fermi_level_per_eV_per_atom": 0.47, "mean_states_per_eV_per_atom_in_ranges_from_the_fermi_level": {"−1.5 to 0 eV": 0.43, "−0.3 to 0 eV": 0.45, "0 to 0.3 eV": 0.45, "0 to 1.5 eV": 0.46}, "shares_at_the_fermi_level_percent": {"In 5p": 53, "In 5s": 23, "Sn 5p": 14, "Sn 5s": 3, "the rest": 8}, "states_at_the_fermi_level_per_eV_per_atom_of_its_element": {"In 5s": 0.14, "In 5p": 0.34, "Sn 5s": 0.11, "Sn 5p": 0.52}}, "ground_state": {"method": "r²SCAN", "program": "our DFT code", "energy_above_hull_meV_per_atom": 63, "magnetic_order": "none"}, "notes_on_the_results": {"notes": ["Within 1.5 eV of the Fermi level the density of states, per eV and atom and averaged over about 0.1 eV, is highest (0.57) at the upper end of that range."]}, "run_times": {"this_property": ["Our DFT code, r²SCAN single point with density of states (8 atoms, 256 k-points, 1,372-point k-mesh for the density of states): 14 s on 16 vCPUs (AMD EPYC)."]}}